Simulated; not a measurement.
{"formula": "Bi2MgO5", "space_group": "Pbca", "property": "point defect", "of": {"defect": "N on O's site", "site": ["O", "8c", 0.0262, 0.6797, 0.6889]}, "method": {"name": "r²SCAN supercell at one k-point, searched from several starting structures in PBEsol, corrected for its size, and set against HSE06's band edges", "program": "VASP 6.6.1, with our DFT code for the band edges and the permittivity, and pydefect 0.10.1 for the correction", "known_error": "Twenty-four acceptors' levels were 0.26 eV from measured ones on average, and mostly too deep; formation energies were 0.5 eV off for Schottky and Frenkel pairs, nearly all in halides, and a like calculation of neutral oxygen vacancies was 0.8 eV off."}, "caution": "Some of these results are doubtful; see the notes after them.", "values": {"stable_charges": null, "transition_levels": null, "formation_energy_with_fermi_level_at_valence_band_top_eV": null, "formation_energy_with_fermi_level_in_mid_gap_eV": null}, "structure": {"cell": {"a": 5.506, "b": 16.031, "c": 10.122}, "sites": [["Bi", "8c", 0.1134, 0.2478, 0.137], ["Bi", "8c", 0.1042, 0.0648, 0.8834], ["Mg", "8c", -0.053, 0.5987, 0.1438], ["O", "8c", 0.0262, 0.6797, 0.6889], ["O", "8c", 0.1049, 0.5119, 0.7694], ["O", "8c", 0.1806, 0.6353, 0.0058], ["O", "8c", 0.1871, 0.5512, 0.4811], ["O", "8c", 0.3197, 0.1699, 0.2714]], "relaxed_in": "r²SCAN", "starting_structure": "a calculated one from the Materials Project"}, "ground_state": {"method": "r²SCAN", "program": "our DFT code", "energy_above_hull_meV_per_atom": 34, "magnetic_order": "none"}, "notes_on_the_results": {"notes": ["Charges from +3 to −1 were calculated, in a supercell of 128 atoms whose images lie 11.0 Å apart. There, at one mean-value k-point, away from Γ, VASP relaxed 21 defect structures with PBEsol, and then, with r²SCAN, the best at each charge that the defect held. A relaxation stops, often at its first step in the second functional, once it is predicted to gain under 4 meV more in the first or 8 meV in the second, and that gain is counted. One that runs out of steps may have up to 50 meV left. The size correction (after Kumagai and Oba) uses a static permittivity of 16 to 22 by axis. Of three sites it is on the one that is lowest at a charge of −1, by 0.09 and 0.62 eV in PBEsol. Its other charges were started only there, and on another site its levels may differ. Of the five sites that O has, only three were calculated.", "The band edges are HSE06's, by our DFT code, 1.7 eV apart. Aligned by the mean electrostatic potential, HSE06's valence-band top lies 0.56 eV below r²SCAN's, and its conduction-band bottom 0.17 eV above r²SCAN's, whose gap is 0.93 eV with the supercell's settings. These values leave out spin–orbit coupling, which hardly changes the ground state's gap. Unless it is said below, a deep level stays put while those edges move, so its depth changes by that edge's shift.", "The defect's levels aren't settled, since at a charge of +3 a run didn't finish or didn't settle.", "The study goes on without counting those runs of the defect, so none of the numbers below is settled. As the Fermi level rises through the gap, the defect's charge goes from +3 to +2, then −1. (+3/+2) lies 1.07 eV above the valence-band top and 0.59 eV below the conduction-band bottom. (+2/−1) isn't settled: at a charge of 0, not every starting structure settled in the search for a distortion that traps its electron. The charge of −1 may not be stable at all, since the state at a charge of 0 may lie lower.", "At a charge of −1, it has 4 Bi at 2.14 to 2.50 Å, where O had 3 Bi at 2.11 to 2.36 Å, and lies 0.6 Å off the site. At a charge of +2, with one unpaired electron and 45% of the atoms' spin on one N, it has 2 O at 1.35 Å and 1 Bi at 2.44 Å, where O had 3 Bi at 2.11 to 2.36 Å (of which 2 Bi are now 2.78 to 3.61 Å away), and lies 1.9 Å off the site, and one O atom has moved 1.0 Å off its site. At a charge of +3, it has 2 O at 1.27 Å, where O had 3 Bi at 2.11 to 2.36 Å (of which 3 Bi are now 2.69 to 3.80 Å away), and lies 2.1 Å off the site, and one O atom has moved 1.1 Å off its site.", "Formation energy, not settled: 4.89 eV with the Fermi level in mid-gap (2.40 eV at the valence-band top and 5.57 eV at the conduction-band bottom), with chemical potentials, counted from the elements at 0 K, of −1.42 eV for N and −0.04 eV for O, in equilibrium with solid Bi₄O₇ from the Materials Project, solid BiO₂ from the Materials Project and solid Bi₅O₇(NO₃) from the Materials Project. By these energies the crystal can't form from O₂ at 1000 K and 1 bar (−1.10 eV for O), so, of the growths that its competing phases allow, the one that needs the least of that gas is taken, whether or not it is the best. These energies put the crystal 34 meV per atom above its competing phases of other formulas, so it is taken as level with them, which narrows the chemical potentials' range or fixes them.", "At a charge of +3 at least one starting structure didn't settle, or rearranged the whole cell, and is left out. Not every starting structure settled in the search for a distortion that traps an electron at a charge of +1, so a lower state at a charge of 0 may have been missed.", "These further numbers aren't settled. A state at a charge of 0 isn't counted, since a carrier might trap itself more deeply. If it is counted, then by r²SCAN's own states, at +3, +2, +1, 0 and −1, the metastable (+1/0) lies 0.60 eV below the conduction-band bottom, (+2/0) lies 0.49 eV below the conduction-band bottom and (0/−1) lies 0.24 eV below the conduction-band bottom. At a charge of 0 the search for a trapped electron found one that is bound by 0.08 eV, but its level reached the gap's other edge, where this method can't follow it. The distortion that traps the electron costs 0.50 eV, so that its light would peak at 1.08 eV.", "At a charge of +3 it has moved so far that it is really an interstitial beside a vacancy. Only the nearest neighbours are listed, so longer bonds may be left out.", "The remaining notes are on the crystal's structure and ground state.", "The crystal's relaxation moved far from the starting structure.", "At its size, the gap in r²SCAN is typically 20 to 40% too narrow, by our tests, and can be under half the real one."]}, "run_times": {"this_property": ["Our DFT code, r²SCAN single point (64 atoms, 12 k-points): 30 s on 4 vCPUs (Intel Xeon Platinum 8488C).", "Our DFT code, HSE06 single point with band energies (64 atoms, 8 k-points, bands at 1 k-point): 5.0 min on 32 vCPUs (AMD EPYC).", "Our DFT code, r²SCAN single point with band energies (64 atoms, 30 k-points, bands at 4 k-points): 49 s on 4 vCPUs (Intel Xeon 6975P-C).", "Our DFT code, r²SCAN DFPT Γ-point phonons, permittivity and Born charges with their ground state (64 atoms, 30 k-points, further k-points of its own for the field's response): 24 min on 16 vCPUs (AMD EPYC).", "pydefect, finite-size charge corrections, 23 runs: 2 to 4 s each on 4 vCPUs, summing to 68 s.", "Its runs, timed or not, include those on the perfect crystal, and any on an element, but not those behind its hull of competing phases."]}}